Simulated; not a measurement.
{"material": "amorphous Hf₀.₇B₀.₃O₁.₅₉N₀.₁₈ on GaN", "family": "amorphous insulators on GaN and silicon carbide", "design": {"channel": "GaN", "host": "Hf", "guest": "B", "share": 0.3, "nitrogen": 0.1}, "what": "one periodic stack of amorphous Hf₀.₇B₀.₃O₁.₅₉N₀.₁₈ and GaN(0001), with two interfaces", "formula": "Ga120Hf28B12H18N128O71", "method": "Quenched from the melt with the learned potential PET-MAD, and partly relaxed in r²SCAN with the channel's inner planes held. The barriers use this stack's line-up, HSE06 edges for the channel, and dielectric-dependent PBE0 edges for the vibrating glass. The channel is two mirrored halves, whose backs are capped with hydrogen and face each other across a gap.", "check_against_measurements": {"summary": "Barriers for holes were compared with 18 photoemission values from three groups, mostly of simple oxides on GaN. A change of insulator within one group's values was 0.63 eV off, against 1.03 eV for predicting no change, but among the metal oxides alone it was hardly better than predicting no change. Barriers for electrons failed the same check (1.6 eV off, no better than no change), and oxynitrides, the interface's own dipole and the other properties are unchecked.", "properties": {"barrier for holes": {"bar": "missed, with an error in a change of 0.63 eV, where 0.5 was allowed and predicting no change gives 1.03", "least_change_taken_as_resolved": "0.65 eV"}}, "failed": {"barrier for electrons": "an error in a change of 1.63 eV, against a bar of 0.50 and 1.60 for predicting no change"}}, "known_limit": "Against 12 measured cases on GaN and SiC, ten of this method's conduction edges were within about 0.8 eV, as often high as low. MgO's was about 3 eV too low, and that of an oxide of Al and Ti 1.5 eV too high. So a change in the barrier for electrons between insulators was no better than predicting none.", "caveats": ["By our own rule, a cell is partly crystallised if its cations' strongest Bragg peak is over half a perfect crystal's. Glassy ones have 0.15 to 0.4 of it, and some lie between.", "The hybrid's gaps of these glasses can miss those of real films by about 2 eV either way. Silica's is 9.9 eV against a measured 8.9 (Afanas'ev and Stesmans, 2000), and MgO's barriers on GaN are 2.3 eV for holes and 0.1 for electrons, against a measured 1.2 and 2.8 (Supardan and colleagues, 2019)."], "against_photoemission": "This very pair wasn't compared. In the check's HfO₂ on GaN, the barrier for holes is 0.31 eV above the median of 2 series of measurements (whose values span 1.3 eV). Nitrogen moves the valence edge, and this design may miss by another amount.", "quench_ps": 13.8, "partly_crystallised": false, "strongest_bragg_peak_of_the_cations": 0.227, "barriers_ev": {"electrons": 2.184, "holes": 0.372}, "r2scan_gap_at_one_k_point_ev": 1.769, "largest_force_left_ev_angstrom": 0.084, "structure_from_learned_potential": {"lattice_angstrom": [[9.567, 5.524, 0.0], [-9.567, 5.524, 0.0], [0.0, 0.0, 46.311]], "sites_fractional": [["Ga", 0.0056, 0.4998, 0.6054], ["Ga", 0.1721, 0.8355, 0.5986], ["Ga", 0.0044, 0.0002, 0.6064], ["Ga", 0.1742, 0.3392, 0.6058], ["Ga", 0.3406, 0.6696, 0.6075], ["Ga", 0.3395, 0.1722, 0.6078], ["Ga", 0.5038, 0.4998, 0.6043], ["Ga", 0.6695, 0.8353, 0.6039], ["Ga", 0.5099, 0.0043, 0.6094], ["Ga", 0.6663, 0.3354, 0.6045], ["Ga", 0.8366, 0.6688, 0.6047], ["Ga", 0.8404, 0.1676, 0.6071], ["N", 0.171, 0.6673, 0.5923], ["N", 0.3411, 0.0032, 0.5937], ["N", 0.1705, 0.1681, 0.5932], ["N", 0.3372, 0.5029, 0.5912], ["N", 0.5022, 0.8377, 0.592], ["N", 0.5012, 0.3331, 0.5905], ["N", 0.6723, 0.6696, 0.5911], ["N", 0.8394, 0.0012, 0.5919], ["N", 0.6733, 0.1699, 0.593], ["N", 0.839, 0.5019, 0.5921], ["N", 0.0049, 0.8361, 0.5913], ["N", 0.0039, 0.3341, 0.5922], ["Ga", 0.1675, 0.6648, 0.5492], ["Ga", 0.3373, 0.0031, 0.5499], ["Ga", 0.1675, 0.1672, 0.5505], ["Ga", 0.3337, 0.5003, 0.5497], ["Ga", 0.4997, 0.8341, 0.5502], ["Ga", 0.4999, 0.3334, 0.5492], ["Ga", 0.6669, 0.6669, 0.5493], ["Ga", 0.8342, 0.0005, 0.5498], ["Ga", 0.6677, 0.1666, 0.5505], ["Ga", 0.8339, 0.4999, 0.5498], ["Ga", 0.999, 0.834, 0.5488], ["Ga", 0.0001, 0.3325, 0.5499], ["N", 0.0, 0.5, 0.536], ["N", 0.1667, 0.8333, 0.536], ["N", 0.0, 0.0, 0.536], ["N", 0.1667, 0.3333, 0.536], ["N", 0.3333, 0.6667, 0.536], ["N", 0.3333, 0.1667, 0.536], ["N", 0.5, 0.5, 0.536], ["N", 0.6667, 0.8333, 0.536], ["N", 0.5, 0.0, 0.536], ["N", 0.6667, 0.3333, 0.536], ["N", 0.8333, 0.6667, 0.536], ["N", 0.8333, 0.1667, 0.536], ["Ga", 0.0, 0.5, 0.4937], ["Ga", 0.1667, 0.8333, 0.4937], ["Ga", 0.0, 0.0, 0.4937], ["Ga", 0.1667, 0.3333, 0.4937], ["Ga", 0.3333, 0.6667, 0.4937], ["Ga", 0.3333, 0.1667, 0.4937], ["Ga", 0.5, 0.5, 0.4937], ["Ga", 0.6667, 0.8333, 0.4937], ["Ga", 0.5, 0.0, 0.4937], ["Ga", 0.6667, 0.3333, 0.4937], ["Ga", 0.8333, 0.6667, 0.4937], ["Ga", 0.8333, 0.1667, 0.4937], ["N", 0.1667, 0.6667, 0.4799], ["N", 0.3333, 1.0, 0.4799], ["N", 0.1667, 0.1667, 0.4799], ["N", 0.3333, 0.5, 0.4799], ["N", 0.5, 0.8333, 0.4799], ["N", 0.5, 0.3333, 0.4799], ["N", 0.6667, 0.6667, 0.4799], ["N", 0.8333, 1.0, 0.4799], ["N", 0.6667, 0.1667, 0.4799], ["N", 0.8333, 0.5, 0.4799], ["N", 0.0, 0.8333, 0.4799], ["N", 1.0, 0.3333, 0.4799], ["Ga", 0.1667, 0.6667, 0.4376], ["Ga", 0.3333, 1.0, 0.4376], ["Ga", 0.1667, 0.1667, 0.4376], ["Ga", 0.3333, 0.5, 0.4376], ["Ga", 0.5, 0.8333, 0.4376], ["Ga", 0.5, 0.3333, 0.4376], ["Ga", 0.6667, 0.6667, 0.4376], ["Ga", 0.8333, 1.0, 0.4376], ["Ga", 0.6667, 0.1667, 0.4376], ["Ga", 0.8333, 0.5, 0.4376], ["Ga", 0.0, 0.8333, 0.4376], ["Ga", 1.0, 0.3333, 0.4376], ["N", 0.0, 0.5, 0.4238], ["N", 0.1667, 0.8333, 0.4238], ["N", 0.0, 0.0, 0.4238], ["N", 0.1667, 0.3333, 0.4238], ["N", 0.3333, 0.6667, 0.4238], ["N", 0.3333, 0.1667, 0.4238], ["N", 0.5, 0.5, 0.4238], ["N", 0.6667, 0.8333, 0.4238], ["N", 0.5, 0.0, 0.4238], ["N", 0.6667, 0.3333, 0.4238], ["N", 0.8333, 0.6667, 0.4238], ["N", 0.8333, 0.1667, 0.4238], ["Ga", 0.0, 0.5, 0.3815], ["Ga", 0.1667, 0.8333, 0.3815], ["Ga", 0.0, 0.0, 0.3815], ["Ga", 0.1667, 0.3333, 0.3815], ["Ga", 0.3333, 0.6667, 0.3815], ["Ga", 0.3333, 0.1667, 0.3815], ["Ga", 0.5, 0.5, 0.3815], ["Ga", 0.6667, 0.8333, 0.3815], ["Ga", 0.5, 0.0, 0.3815], ["Ga", 0.6667, 0.3333, 0.3815], ["Ga", 0.8333, 0.6667, 0.3815], ["Ga", 0.8333, 0.1667, 0.3815], ["N", 0.1667, 0.6667, 0.3677], ["N", 0.3333, 1.0, 0.3677], ["N", 0.1667, 0.1667, 0.3677], ["N", 0.3333, 0.5, 0.3677], ["N", 0.5, 0.8333, 0.3677], ["N", 0.5, 0.3333, 0.3677], ["N", 0.6667, 0.6667, 0.3677], ["N", 0.8333, 1.0, 0.3677], ["N", 0.6667, 0.1667, 0.3677], ["N", 0.8333, 0.5, 0.3677], ["N", 0.0, 0.8333, 0.3677], ["N", 1.0, 0.3333, 0.3677], ["H", 0.3333, 1.0, 0.3457], ["H", 0.1667, 0.1667, 0.3457], ["H", 0.3333, 0.5, 0.3457], ["H", 0.5, 0.8333, 0.3457], ["H", 0.6667, 0.6667, 0.3457], ["H", 0.6667, 0.1667, 0.3457], ["H", 0.8333, 0.5, 0.3457], ["H", 0.0, 0.8333, 0.3457], ["H", 1.0, 0.3333, 0.3457], ["Ga", 0.9938, 0.4935, 0.9993], ["Ga", 0.1594, 0.831, 0.9977], ["Ga", 0.9961, 0.0009, 0.9986], ["Ga", 0.1638, 0.3347, 0.0012], ["Ga", 0.3294, 0.6652, 0.0007], ["Ga", 0.3261, 0.166, 0.0011], ["Ga", 0.4969, 0.4968, 0.9997], ["Ga", 0.6654, 0.8309, 0.0004], ["Ga", 0.4965, 0.9987, 0.0074], ["Ga", 0.6595, 0.3315, 0.0011], ["Ga", 0.8302, 0.663, 0.9983], ["Ga", 0.8281, 0.1628, 0.0023], ["N", 0.1607, 0.6658, 0.0126], ["N", 0.3279, 0.9972, 0.0135], ["N", 0.1598, 0.1656, 0.0143], ["N", 0.3315, 0.4983, 0.0144], ["N", 0.4996, 0.833, 0.0141], ["N", 0.4935, 0.3304, 0.0147], ["N", 0.6631, 0.6632, 0.0131], ["N", 0.8298, 0.995, 0.0144], ["N", 0.6624, 0.1663, 0.0148], ["N", 0.8288, 0.4969, 0.0142], ["N", 0.9948, 0.8333, 0.0126], ["N", 0.9964, 0.3305, 0.0148], ["Ga", 0.1652, 0.6666, 0.0553], ["Ga", 0.3305, 0.9994, 0.0566], ["Ga", 0.165, 0.1664, 0.0562], ["Ga", 0.3334, 0.4992, 0.0562], ["Ga", 0.5004, 0.8317, 0.057], ["Ga", 0.4993, 0.3335, 0.0564], ["Ga", 0.6667, 0.6656, 0.0555], ["Ga", 0.8337, 0.9988, 0.0562], ["Ga", 0.6678, 0.1685, 0.0573], ["Ga", 0.8334, 0.5003, 0.0558], ["Ga", 0.9988, 0.8333, 0.0551], ["Ga", 0.0003, 0.3339, 0.0565], ["N", 0.0, 0.5, 0.0699], ["N", 0.1667, 0.8333, 0.0699], ["N", 0.0, 0.0, 0.0699], ["N", 0.1667, 0.3333, 0.0699], ["N", 0.3333, 0.6667, 0.0699], ["N", 0.3333, 0.1667, 0.0699], ["N", 0.5, 0.5, 0.0699], ["N", 0.6667, 0.8333, 0.0699], ["N", 0.5, 0.0, 0.0699], ["N", 0.6667, 0.3333, 0.0699], ["N", 0.8333, 0.6667, 0.0699], ["N", 0.8333, 0.1667, 0.0699], ["Ga", 0.0, 0.5, 0.1122], ["Ga", 0.1667, 0.8333, 0.1122], ["Ga", 0.0, 0.0, 0.1122], ["Ga", 0.1667, 0.3333, 0.1122], ["Ga", 0.3333, 0.6667, 0.1122], ["Ga", 0.3333, 0.1667, 0.1122], ["Ga", 0.5, 0.5, 0.1122], ["Ga", 0.6667, 0.8333, 0.1122], ["Ga", 0.5, 0.0, 0.1122], ["Ga", 0.6667, 0.3333, 0.1122], ["Ga", 0.8333, 0.6667, 0.1122], ["Ga", 0.8333, 0.1667, 0.1122], ["N", 0.1667, 0.6667, 0.126], ["N", 0.3333, 1.0, 0.126], ["N", 0.1667, 0.1667, 0.126], ["N", 0.3333, 0.5, 0.126], ["N", 0.5, 0.8333, 0.126], ["N", 0.5, 0.3333, 0.126], ["N", 0.6667, 0.6667, 0.126], ["N", 0.8333, 1.0, 0.126], ["N", 0.6667, 0.1667, 0.126], ["N", 0.8333, 0.5, 0.126], ["N", 0.0, 0.8333, 0.126], ["N", 1.0, 0.3333, 0.126], ["Ga", 0.1667, 0.6667, 0.1682], ["Ga", 0.3333, 1.0, 0.1682], ["Ga", 0.1667, 0.1667, 0.1682], ["Ga", 0.3333, 0.5, 0.1682], ["Ga", 0.5, 0.8333, 0.1682], ["Ga", 0.5, 0.3333, 0.1682], ["Ga", 0.6667, 0.6667, 0.1682], ["Ga", 0.8333, 1.0, 0.1682], ["Ga", 0.6667, 0.1667, 0.1682], ["Ga", 0.8333, 0.5, 0.1682], ["Ga", 0.0, 0.8333, 0.1682], ["Ga", 1.0, 0.3333, 0.1682], ["N", 0.0, 0.5, 0.1821], ["N", 0.1667, 0.8333, 0.1821], ["N", 0.0, 0.0, 0.1821], ["N", 0.1667, 0.3333, 0.1821], ["N", 0.3333, 0.6667, 0.1821], ["N", 0.3333, 0.1667, 0.1821], ["N", 0.5, 0.5, 0.1821], ["N", 0.6667, 0.8333, 0.1821], ["N", 0.5, 0.0, 0.1821], ["N", 0.6667, 0.3333, 0.1821], ["N", 0.8333, 0.6667, 0.1821], ["N", 0.8333, 0.1667, 0.1821], ["Ga", 0.0, 0.5, 0.2243], ["Ga", 0.1667, 0.8333, 0.2243], ["Ga", 0.0, 0.0, 0.2243], ["Ga", 0.1667, 0.3333, 0.2243], ["Ga", 0.3333, 0.6667, 0.2243], ["Ga", 0.3333, 0.1667, 0.2243], ["Ga", 0.5, 0.5, 0.2243], ["Ga", 0.6667, 0.8333, 0.2243], ["Ga", 0.5, 0.0, 0.2243], ["Ga", 0.6667, 0.3333, 0.2243], ["Ga", 0.8333, 0.6667, 0.2243], ["Ga", 0.8333, 0.1667, 0.2243], ["N", 0.1667, 0.6667, 0.2381], ["N", 0.3333, 1.0, 0.2381], ["N", 0.1667, 0.1667, 0.2381], ["N", 0.3333, 0.5, 0.2381], ["N", 0.5, 0.8333, 0.2381], ["N", 0.5, 0.3333, 0.2381], ["N", 0.6667, 0.6667, 0.2381], ["N", 0.8333, 1.0, 0.2381], ["N", 0.6667, 0.1667, 0.2381], ["N", 0.8333, 0.5, 0.2381], ["N", 0.0, 0.8333, 0.2381], ["N", 1.0, 0.3333, 0.2381], ["H", 0.3333, 1.0, 0.2602], ["H", 0.1667, 0.1667, 0.2602], ["H", 0.3333, 0.5, 0.2602], ["H", 0.5, 0.8333, 0.2602], ["H", 0.6667, 0.6667, 0.2602], ["H", 0.6667, 0.1667, 0.2602], ["H", 0.8333, 0.5, 0.2602], ["H", 0.0, 0.8333, 0.2602], ["H", 1.0, 0.3333, 0.2602], ["N", 0.8287, 0.3394, 0.7393], ["O", 0.1988, 0.8267, 0.7569], ["O", 0.1546, 0.8652, 0.9592], ["O", 0.1697, 0.3621, 0.8742], ["O", 0.723, 0.3119, 0.6915], ["O", 0.0407, 0.3088, 0.782], ["O", 0.2459, 0.2525, 0.7996], ["O", 0.1445, 0.5175, 0.8198], ["O", 0.6379, 0.1081, 0.859], ["Hf", 0.7781, 0.5864, 0.8304], ["B", 0.3972, 0.0103, 0.8992], ["O", 0.0127, 0.9857, 0.647], ["Hf", 0.8562, 0.8499, 0.8726], ["O", 0.4909, 0.9694, 0.9063], ["O", 0.6321, 0.3845, 0.9079], ["B", 0.2056, 0.2919, 0.8954], ["O", 0.0388, 0.5611, 0.7625], ["Hf", 0.606, 0.9355, 0.8784], ["Hf", 0.5039, 0.2592, 0.6767], ["O", 0.5173, 0.5115, 0.643], ["N", 0.3396, 0.6554, 0.6474], ["O", 0.7072, 0.4112, 0.8584], ["B", 0.0053, 0.4694, 0.8268], ["Hf", 0.2875, 0.5944, 0.8642], ["B", 0.7659, 0.2605, 0.7142], ["O", 0.3043, 0.1689, 0.9621], ["N", 0.8796, 0.0056, 0.6958], ["O", 0.7429, 0.1322, 0.8005], ["O", 0.6355, 0.3265, 0.9615], ["Hf", 0.9778, 0.1974, 0.9409], ["O", 0.8717, 0.7363, 0.7994], ["B", 0.966, 0.1737, 0.7719], ["O", 0.0094, 0.4978, 0.6469], ["O", 0.9162, 0.6427, 0.6936], ["Hf", 0.444, 0.4786, 0.7353], ["O", 0.1545, 0.8538, 0.817], ["O", 0.4942, 0.3948, 0.7017], ["O", 0.3724, 0.5243, 0.8341], ["Hf", 0.26, 0.4404, 0.796], ["N", 0.3293, 0.3428, 0.9109], ["O", 0.1599, 0.0509, 0.7696], ["O", 0.1663, 0.6789, 0.865], ["Hf", 0.8451, 0.4954, 0.6645], ["O", 0.3639, 0.1841, 0.6462], ["O", 0.9091, 0.6997, 0.8609], ["Hf", 0.2451, 0.0732, 0.7237], ["O", 0.0211, 0.9629, 0.8438], ["O", 0.3667, 0.0904, 0.9181], ["O", 0.0107, 0.0352, 0.9575], ["Hf", 0.1287, 0.8327, 0.8621], ["O", 0.6597, 0.8365, 0.6438], ["B", 0.2533, 0.1928, 0.7748], ["O", 0.8212, 0.0139, 0.8619], ["O", 0.34, 0.2586, 0.7517], ["Hf", 0.6898, 0.9971, 0.6699], ["O", 0.8307, 0.6386, 0.9594], ["Hf", 0.9205, 0.8295, 0.6782], ["Hf", 0.0481, 0.1676, 0.6713], ["B", 0.7213, 0.616, 0.7437], ["O", 0.4138, 0.1032, 0.7055], ["O", 0.8588, 0.1419, 0.6466], ["O", 0.9578, 0.4517, 0.961], ["O", 0.6436, 0.4783, 0.7525], ["Hf", 0.1785, 0.7114, 0.7925], ["O", 0.6899, 0.702, 0.8434], ["Hf", 0.4588, 0.2993, 0.9338], ["O", 0.3507, 0.6118, 0.9035], ["O", 0.0394, 0.8908, 0.8985], ["O", 0.6985, 0.3925, 0.8038], ["N", 0.6424, 0.681, 0.736], ["Hf", 0.0209, 0.9273, 0.8026], ["O", 0.362, 0.5371, 0.6976], ["Hf", 0.5051, 0.65, 0.6656], ["O", 0.0489, 0.3251, 0.6962], ["Hf", 0.3341, 0.5085, 0.9389], ["O", 0.8659, 0.6597, 0.7464], ["O", 0.6772, 0.891, 0.8024], ["O", 0.7567, 0.1276, 0.7089], ["O", 0.3188, 0.9688, 0.8747], ["O", 0.5894, 0.8221, 0.7], ["B", 0.6938, 0.8319, 0.9336], ["O", 0.162, 0.343, 0.6458], ["B", 0.8652, 0.0886, 0.7177], ["O", 0.4765, 0.7792, 0.8534], ["B", 0.7694, 0.0255, 0.7989], ["N", 0.9447, 0.159, 0.7423], ["O", 0.0853, 0.8865, 0.7077], ["Hf", 0.1888, 0.5103, 0.6735], ["N", 0.9246, 0.344, 0.8427], ["Hf", 0.723, 0.2538, 0.8305], ["O", 0.6664, 0.3678, 0.6437], ["O", 0.122, 0.5806, 0.7084], ["B", 0.738, 0.4307, 0.8875], ["Hf", 0.9546, 0.2177, 0.871], ["O", 0.2533, 0.459, 0.7509], ["O", 0.7179, 0.7177, 0.6871], ["Hf", 0.8155, 0.4746, 0.941], ["Hf", 0.5255, 0.7039, 0.8135], ["O", 0.358, 0.7171, 0.7962], ["O", 0.669, 0.8168, 0.9604], ["N", 0.7145, 0.8477, 0.9056], ["O", 0.8701, 0.6785, 0.644], ["Hf", 0.0583, 0.7025, 0.7274], ["O", 0.1534, 0.3516, 0.9597], ["O", 0.4783, 0.473, 0.9593], ["O", 0.8146, 0.134, 0.9639], ["O", 0.0826, 0.164, 0.9028], ["O", 0.349, 0.6597, 0.9628], ["Hf", 0.1536, 0.0014, 0.9344], ["Hf", 0.815, 0.4673, 0.7676], ["O", 0.1909, 0.1686, 0.697], ["O", 0.9121, 0.0582, 0.792], ["O", 0.5536, 0.0283, 0.6484], ["O", 0.4679, 0.5486, 0.7834], ["Hf", 0.0478, 0.3882, 0.7379], ["B", 0.6593, 0.7554, 0.7101], ["O", 0.8891, 0.2385, 0.9076], ["O", 0.868, 0.497, 0.8989], ["O", 0.9602, 0.5574, 0.8152]]}, "structure_after_r2scan": {"lattice_angstrom": [[9.567, 5.524, 0.0], [-9.567, 5.524, 0.0], [0.0, 0.0, 46.311]], "sites_fractional": [["Ga", 0.006, 0.5016, 0.6055], ["Ga", 0.1726, 0.8369, 0.5991], ["Ga", 0.0053, 0.0031, 0.6065], ["Ga", 0.1749, 0.3409, 0.6058], ["Ga", 0.3424, 0.6715, 0.6075], ["Ga", 0.3406, 0.1742, 0.608], ["Ga", 0.5046, 0.5018, 0.6049], ["Ga", 0.6705, 0.838, 0.6044], ["Ga", 0.5108, 0.0061, 0.6092], ["Ga", 0.6675, 0.3377, 0.6047], ["Ga", 0.8371, 0.671, 0.6047], ["Ga", 0.8411, 0.1696, 0.6073], ["N", 0.1719, 0.6689, 0.5922], ["N", 0.3416, 0.0049, 0.5937], ["N", 0.1716, 0.1701, 0.5931], ["N", 0.3384, 0.5043, 0.5912], ["N", 0.5038, 0.8399, 0.5919], ["N", 0.5025, 0.3356, 0.5907], ["N", 0.6727, 0.6718, 0.5912], ["N", 0.8403, 0.0034, 0.5919], ["N", 0.6745, 0.1725, 0.5929], ["N", 0.84, 0.5043, 0.5919], ["N", 0.0059, 0.8385, 0.5913], ["N", 0.0048, 0.3361, 0.5921], ["Ga", 0.1676, 0.6651, 0.5494], ["Ga", 0.3374, 0.0033, 0.5501], ["Ga", 0.1677, 0.1675, 0.5507], ["Ga", 0.3339, 0.5004, 0.5499], ["Ga", 0.5, 0.8344, 0.5503], ["Ga", 0.5001, 0.3338, 0.5495], ["Ga", 0.6668, 0.6672, 0.5496], ["Ga", 0.8342, 0.0007, 0.55], ["Ga", 0.668, 0.1671, 0.5507], ["Ga", 0.834, 0.5001, 0.5499], ["Ga", 0.9992, 0.8343, 0.549], ["Ga", 0.0002, 0.3328, 0.5501], ["N", 0.0, 0.5, 0.536], ["N", 0.1667, 0.8333, 0.536], ["N", 0.0, 0.0, 0.536], ["N", 0.1667, 0.3333, 0.536], ["N", 0.3333, 0.6667, 0.536], ["N", 0.3333, 0.1667, 0.536], ["N", 0.5, 0.5, 0.536], ["N", 0.6667, 0.8333, 0.536], ["N", 0.5, 0.0, 0.536], ["N", 0.6667, 0.3333, 0.536], ["N", 0.8333, 0.6667, 0.536], ["N", 0.8333, 0.1667, 0.536], ["Ga", 0.0, 0.5, 0.4937], ["Ga", 0.1667, 0.8333, 0.4937], ["Ga", 0.0, 0.0, 0.4937], ["Ga", 0.1667, 0.3333, 0.4937], ["Ga", 0.3333, 0.6667, 0.4937], ["Ga", 0.3333, 0.1667, 0.4937], ["Ga", 0.5, 0.5, 0.4937], ["Ga", 0.6667, 0.8333, 0.4937], ["Ga", 0.5, 0.0, 0.4937], ["Ga", 0.6667, 0.3333, 0.4937], ["Ga", 0.8333, 0.6667, 0.4937], ["Ga", 0.8333, 0.1667, 0.4937], ["N", 0.1667, 0.6667, 0.4799], ["N", 0.3333, 1.0, 0.4799], ["N", 0.1667, 0.1667, 0.4799], ["N", 0.3333, 0.5, 0.4799], ["N", 0.5, 0.8333, 0.4799], ["N", 0.5, 0.3333, 0.4799], ["N", 0.6667, 0.6667, 0.4799], ["N", 0.8333, 1.0, 0.4799], ["N", 0.6667, 0.1667, 0.4799], ["N", 0.8333, 0.5, 0.4799], ["N", 0.0, 0.8333, 0.4799], ["N", 1.0, 0.3333, 0.4799], ["Ga", 0.1667, 0.6667, 0.4376], ["Ga", 0.3333, 1.0, 0.4376], ["Ga", 0.1667, 0.1667, 0.4376], ["Ga", 0.3333, 0.5, 0.4376], ["Ga", 0.5, 0.8333, 0.4376], ["Ga", 0.5, 0.3333, 0.4376], ["Ga", 0.6667, 0.6667, 0.4376], ["Ga", 0.8333, 1.0, 0.4376], ["Ga", 0.6667, 0.1667, 0.4376], ["Ga", 0.8333, 0.5, 0.4376], ["Ga", 0.0, 0.8333, 0.4376], ["Ga", 1.0, 0.3333, 0.4376], ["N", 0.0, 0.5, 0.4238], ["N", 0.1667, 0.8333, 0.4238], ["N", 0.0, 0.0, 0.4238], ["N", 0.1667, 0.3333, 0.4238], ["N", 0.3333, 0.6667, 0.4238], ["N", 0.3333, 0.1667, 0.4238], ["N", 0.5, 0.5, 0.4238], ["N", 0.6667, 0.8333, 0.4238], ["N", 0.5, 0.0, 0.4238], ["N", 0.6667, 0.3333, 0.4238], ["N", 0.8333, 0.6667, 0.4238], ["N", 0.8333, 0.1667, 0.4238], ["Ga", 0.0, 0.5, 0.3815], ["Ga", 0.1667, 0.8333, 0.3815], ["Ga", 0.0, 0.0, 0.3815], ["Ga", 0.1667, 0.3333, 0.3815], ["Ga", 0.3333, 0.6667, 0.3815], ["Ga", 0.3333, 0.1667, 0.3815], ["Ga", 0.5, 0.5, 0.3815], ["Ga", 0.6667, 0.8333, 0.3815], ["Ga", 0.5, 0.0, 0.3815], ["Ga", 0.6667, 0.3333, 0.3815], ["Ga", 0.8333, 0.6667, 0.3815], ["Ga", 0.8333, 0.1667, 0.3815], ["N", 0.1667, 0.6667, 0.3677], ["N", 0.3333, 1.0, 0.3677], ["N", 0.1667, 0.1667, 0.3677], ["N", 0.3333, 0.5, 0.3677], ["N", 0.5, 0.8333, 0.3677], ["N", 0.5, 0.3333, 0.3677], ["N", 0.6667, 0.6667, 0.3677], ["N", 0.8333, 1.0, 0.3677], ["N", 0.6667, 0.1667, 0.3677], ["N", 0.8333, 0.5, 0.3677], ["N", 0.0, 0.8333, 0.3677], ["N", 1.0, 0.3333, 0.3677], ["H", 0.3333, 1.0, 0.3457], ["H", 0.1667, 0.1667, 0.3457], ["H", 0.3333, 0.5, 0.3457], ["H", 0.5, 0.8333, 0.3457], ["H", 0.6667, 0.6667, 0.3457], ["H", 0.6667, 0.1667, 0.3457], ["H", 0.8333, 0.5, 0.3457], ["H", 0.0, 0.8333, 0.3457], ["H", 1.0, 0.3333, 0.3457], ["Ga", 0.9907, 0.4914, 0.9996], ["Ga", 0.1582, 0.8284, 0.9977], ["Ga", 0.9951, 0.9975, 0.9988], ["Ga", 0.1646, 0.3343, 0.0009], ["Ga", 0.3286, 0.665, 0.0007], ["Ga", 0.325, 0.1649, 0.001], ["Ga", 0.4958, 0.496, 0.9988], ["Ga", 0.6655, 0.8299, 1.0], ["Ga", 0.495, 0.9971, 0.0066], ["Ga", 0.6565, 0.3296, 0.9995], ["Ga", 0.8298, 0.6605, 0.9981], ["Ga", 0.8255, 0.1573, 0.0021], ["N", 0.1585, 0.6624, 0.0127], ["N", 0.3268, 0.9958, 0.0135], ["N", 0.1594, 0.1655, 0.0144], ["N", 0.3321, 0.4989, 0.0143], ["N", 0.4998, 0.8325, 0.0141], ["N", 0.4927, 0.3303, 0.0143], ["N", 0.6627, 0.6619, 0.0127], ["N", 0.8286, 0.9929, 0.0146], ["N", 0.6612, 0.1653, 0.0142], ["N", 0.8263, 0.493, 0.0141], ["N", 0.9941, 0.8295, 0.0131], ["N", 0.9943, 0.3279, 0.0144], ["Ga", 0.1648, 0.6662, 0.0553], ["Ga", 0.3305, 0.9993, 0.0564], ["Ga", 0.1649, 0.1666, 0.0561], ["Ga", 0.3336, 0.4993, 0.056], ["Ga", 0.5006, 0.8319, 0.0567], ["Ga", 0.4993, 0.3337, 0.056], ["Ga", 0.6665, 0.6654, 0.0552], ["Ga", 0.8335, 0.9986, 0.0562], ["Ga", 0.6674, 0.1685, 0.0568], ["Ga", 0.8327, 0.4997, 0.0557], ["Ga", 0.9986, 0.8326, 0.0551], ["Ga", 0.0001, 0.3334, 0.0561], ["N", 0.0, 0.5, 0.0699], ["N", 0.1667, 0.8333, 0.0699], ["N", 0.0, 0.0, 0.0699], ["N", 0.1667, 0.3333, 0.0699], ["N", 0.3333, 0.6667, 0.0699], ["N", 0.3333, 0.1667, 0.0699], ["N", 0.5, 0.5, 0.0699], ["N", 0.6667, 0.8333, 0.0699], ["N", 0.5, 0.0, 0.0699], ["N", 0.6667, 0.3333, 0.0699], ["N", 0.8333, 0.6667, 0.0699], ["N", 0.8333, 0.1667, 0.0699], ["Ga", 0.0, 0.5, 0.1122], ["Ga", 0.1667, 0.8333, 0.1122], ["Ga", 0.0, 0.0, 0.1122], ["Ga", 0.1667, 0.3333, 0.1122], ["Ga", 0.3333, 0.6667, 0.1122], ["Ga", 0.3333, 0.1667, 0.1122], ["Ga", 0.5, 0.5, 0.1122], ["Ga", 0.6667, 0.8333, 0.1122], ["Ga", 0.5, 0.0, 0.1122], ["Ga", 0.6667, 0.3333, 0.1122], ["Ga", 0.8333, 0.6667, 0.1122], ["Ga", 0.8333, 0.1667, 0.1122], ["N", 0.1667, 0.6667, 0.126], ["N", 0.3333, 1.0, 0.126], ["N", 0.1667, 0.1667, 0.126], ["N", 0.3333, 0.5, 0.126], ["N", 0.5, 0.8333, 0.126], ["N", 0.5, 0.3333, 0.126], ["N", 0.6667, 0.6667, 0.126], ["N", 0.8333, 1.0, 0.126], ["N", 0.6667, 0.1667, 0.126], ["N", 0.8333, 0.5, 0.126], ["N", 0.0, 0.8333, 0.126], ["N", 1.0, 0.3333, 0.126], ["Ga", 0.1667, 0.6667, 0.1682], ["Ga", 0.3333, 1.0, 0.1682], ["Ga", 0.1667, 0.1667, 0.1682], ["Ga", 0.3333, 0.5, 0.1682], ["Ga", 0.5, 0.8333, 0.1682], ["Ga", 0.5, 0.3333, 0.1682], ["Ga", 0.6667, 0.6667, 0.1682], ["Ga", 0.8333, 1.0, 0.1682], ["Ga", 0.6667, 0.1667, 0.1682], ["Ga", 0.8333, 0.5, 0.1682], ["Ga", 0.0, 0.8333, 0.1682], ["Ga", 1.0, 0.3333, 0.1682], ["N", 0.0, 0.5, 0.1821], ["N", 0.1667, 0.8333, 0.1821], ["N", 0.0, 0.0, 0.1821], ["N", 0.1667, 0.3333, 0.1821], ["N", 0.3333, 0.6667, 0.1821], ["N", 0.3333, 0.1667, 0.1821], ["N", 0.5, 0.5, 0.1821], ["N", 0.6667, 0.8333, 0.1821], ["N", 0.5, 0.0, 0.1821], ["N", 0.6667, 0.3333, 0.1821], ["N", 0.8333, 0.6667, 0.1821], ["N", 0.8333, 0.1667, 0.1821], ["Ga", 0.0, 0.5, 0.2243], ["Ga", 0.1667, 0.8333, 0.2243], ["Ga", 0.0, 0.0, 0.2243], ["Ga", 0.1667, 0.3333, 0.2243], ["Ga", 0.3333, 0.6667, 0.2243], ["Ga", 0.3333, 0.1667, 0.2243], ["Ga", 0.5, 0.5, 0.2243], ["Ga", 0.6667, 0.8333, 0.2243], ["Ga", 0.5, 0.0, 0.2243], ["Ga", 0.6667, 0.3333, 0.2243], ["Ga", 0.8333, 0.6667, 0.2243], ["Ga", 0.8333, 0.1667, 0.2243], ["N", 0.1667, 0.6667, 0.2381], ["N", 0.3333, 1.0, 0.2381], ["N", 0.1667, 0.1667, 0.2381], ["N", 0.3333, 0.5, 0.2381], ["N", 0.5, 0.8333, 0.2381], ["N", 0.5, 0.3333, 0.2381], ["N", 0.6667, 0.6667, 0.2381], ["N", 0.8333, 1.0, 0.2381], ["N", 0.6667, 0.1667, 0.2381], ["N", 0.8333, 0.5, 0.2381], ["N", 0.0, 0.8333, 0.2381], ["N", 1.0, 0.3333, 0.2381], ["H", 0.3333, 1.0, 0.2602], ["H", 0.1667, 0.1667, 0.2602], ["H", 0.3333, 0.5, 0.2602], ["H", 0.5, 0.8333, 0.2602], ["H", 0.6667, 0.6667, 0.2602], ["H", 0.6667, 0.1667, 0.2602], ["H", 0.8333, 0.5, 0.2602], ["H", 0.0, 0.8333, 0.2602], ["H", 1.0, 0.3333, 0.2602], ["N", 0.8358, 0.3579, 0.7384], ["O", 0.2061, 0.8507, 0.754], ["O", 0.1579, 0.8537, 0.9589], ["O", 0.1471, 0.3879, 0.8749], ["O", 0.7219, 0.3202, 0.6915], ["O", 0.0379, 0.3279, 0.782], ["O", 0.2422, 0.2669, 0.7984], ["O", 0.1436, 0.5411, 0.8189], ["O", 0.689, 0.1546, 0.865], ["Hf", 0.7809, 0.6134, 0.829], ["B", 0.396, 0.03, 0.8954], ["O", 0.0138, 0.9925, 0.6468], ["Hf", 0.8638, 0.8718, 0.8727], ["O", 0.487, 0.9854, 0.9027], ["O", 0.6095, 0.3726, 0.9065], ["B", 0.1739, 0.3134, 0.8968], ["O", 0.0499, 0.5813, 0.7606], ["Hf", 0.6114, 0.9488, 0.8787], ["Hf", 0.5054, 0.2726, 0.6771], ["O", 0.5194, 0.5172, 0.6434], ["N", 0.3454, 0.6628, 0.6472], ["O", 0.6874, 0.4319, 0.8572], ["B", 0.0043, 0.497, 0.8243], ["Hf", 0.2826, 0.6127, 0.864], ["B", 0.7681, 0.2718, 0.7143], ["O", 0.3011, 0.1644, 0.9623], ["N", 0.8828, 0.0163, 0.6963], ["O", 0.7327, 0.148, 0.8027], ["O", 0.6247, 0.3205, 0.9602], ["Hf", 0.9649, 0.2749, 0.9422], ["O", 0.8656, 0.7639, 0.7981], ["B", 0.9642, 0.1921, 0.7721], ["O", 0.0107, 0.5045, 0.6466], ["O", 0.9147, 0.6502, 0.6935], ["Hf", 0.449, 0.4911, 0.7362], ["O", 0.1554, 0.8784, 0.8142], ["O", 0.5018, 0.4121, 0.7021], ["O", 0.3672, 0.5425, 0.8341], ["Hf", 0.2574, 0.4551, 0.7961], ["N", 0.2978, 0.3393, 0.9109], ["O", 0.1559, 0.0666, 0.7682], ["O", 0.1737, 0.7115, 0.8642], ["Hf", 0.8473, 0.5018, 0.6649], ["O", 0.366, 0.1904, 0.6462], ["O", 0.921, 0.7274, 0.8573], ["Hf", 0.2479, 0.0772, 0.7243], ["O", 0.0232, 0.9855, 0.8429], ["O", 0.3546, 0.0937, 0.9161], ["O", 0.0068, 0.0112, 0.9596], ["Hf", 0.1382, 0.8659, 0.8591], ["O", 0.6631, 0.8443, 0.644], ["B", 0.252, 0.2077, 0.7736], ["O", 0.8308, 0.0386, 0.8651], ["O", 0.3451, 0.271, 0.7515], ["Hf", 0.6909, 0.0061, 0.6703], ["O", 0.8248, 0.6212, 0.9599], ["Hf", 0.9207, 0.8364, 0.6779], ["Hf", 0.0536, 0.1753, 0.6721], ["B", 0.7277, 0.634, 0.7442], ["O", 0.4195, 0.1169, 0.7057], ["O", 0.8599, 0.1487, 0.6466], ["O", 0.9502, 0.4431, 0.9605], ["O", 0.6502, 0.4961, 0.753], ["Hf", 0.1846, 0.7372, 0.7903], ["O", 0.6911, 0.7223, 0.844], ["Hf", 0.4365, 0.297, 0.9318], ["O", 0.3511, 0.6249, 0.9029], ["O", 0.0456, 0.9147, 0.8972], ["O", 0.7051, 0.4149, 0.8032], ["N", 0.6487, 0.6991, 0.7369], ["Hf", 0.0169, 0.9518, 0.8017], ["O", 0.3636, 0.5471, 0.6977], ["Hf", 0.5094, 0.657, 0.6664], ["O", 0.0546, 0.3335, 0.696], ["Hf", 0.3374, 0.5239, 0.9385], ["O", 0.8734, 0.677, 0.7461], ["O", 0.6761, 0.9104, 0.8037], ["O", 0.7599, 0.1399, 0.7091], ["O", 0.3344, 0.0084, 0.8691], ["O", 0.5919, 0.8341, 0.7002], ["B", 0.6921, 0.8391, 0.9334], ["O", 0.1648, 0.3477, 0.6455], ["B", 0.8681, 0.1002, 0.7182], ["O", 0.4785, 0.7997, 0.8531], ["B", 0.7657, 0.0455, 0.8003], ["N", 0.9478, 0.1733, 0.7426], ["O", 0.0906, 0.8963, 0.7054], ["Hf", 0.1922, 0.5171, 0.6731], ["N", 0.9158, 0.3761, 0.8408], ["Hf", 0.7119, 0.2747, 0.8309], ["O", 0.6698, 0.3755, 0.6435], ["O", 0.1229, 0.5898, 0.7065], ["B", 0.7104, 0.4536, 0.8862], ["Hf", 0.9161, 0.2488, 0.8739], ["O", 0.256, 0.4696, 0.7511], ["O", 0.7198, 0.7285, 0.6877], ["Hf", 0.7983, 0.4619, 0.9377], ["Hf", 0.5235, 0.7219, 0.8134], ["O", 0.3622, 0.7413, 0.7954], ["O", 0.6651, 0.8142, 0.9601], ["N", 0.7075, 0.8564, 0.9052], ["O", 0.8703, 0.6832, 0.6438], ["Hf", 0.0622, 0.7144, 0.7256], ["O", 0.1592, 0.3723, 0.9611], ["O", 0.473, 0.4748, 0.9583], ["O", 0.8124, 0.1339, 0.9632], ["O", 0.0382, 0.2088, 0.9072], ["O", 0.3497, 0.6724, 0.9626], ["Hf", 0.145, 0.9922, 0.9367], ["Hf", 0.8238, 0.4859, 0.7672], ["O", 0.1965, 0.1762, 0.6974], ["O", 0.9069, 0.0792, 0.7927], ["O", 0.5541, 0.0322, 0.6479], ["O", 0.4674, 0.563, 0.7841], ["Hf", 0.0527, 0.4029, 0.7372], ["B", 0.6634, 0.7699, 0.7108], ["O", 0.8691, 0.3162, 0.9103], ["O", 0.8322, 0.549, 0.8986], ["O", 0.9636, 0.5857, 0.811]]}, "definitions": "The barrier for holes is the channel's valence edge less the insulator's, and that for electrons is the insulator's conduction edge less the channel's. By our own rule, the glass's valence edge passes over one filled level for every 20 anions, which in oxides usually puts it 0.2 to 0.7 eV under the highest, and with nitrogen can put it further. Its conduction edge passes over up to as many empty levels that are spread over fewer than ten atoms.", "run_times": ["r²SCAN and HSE06 on the channel's crystal (4 atoms): 11 s on 16 vCPUs (Intel Xeon).", "melt, quench and vibrations of the glass with PET-MAD, 6 runs (110 atoms): 1,158 to 2,225 s each on 4 vCPUs (AMD EPYC, Intel Xeon).", "r²SCAN relaxation of the glass in the DFT code, 6 runs (110 atoms): 190 to 702 s each on 16 vCPUs (AMD EPYC, Intel Xeon).", "levels of the glass in the DFT code, once with HSE06 and twice with dielectric-dependent PBE0, 6 runs (110 atoms): 440 to 835 s each on 16 vCPUs (AMD EPYC, Intel Xeon).", "melt and quench of the insulator on the channel with PET-MAD, 10 runs (287 atoms): 635 to 1,714 s each on 16 vCPUs (AMD EPYC, Intel Xeon).", "r²SCAN relaxation of the stack in the DFT code, 10 runs (377 atoms): 452 to 825 s each on 16 vCPUs (AMD EPYC, Intel Xeon)."]}